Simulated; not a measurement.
{"material": "amorphous SiO₂/largely crystalline HfO₂ with an oxide layer of 75% Zr and 25% Pb", "family": "dipole layers between amorphous silica and largely crystalline hafnia", "design": {"dopant": "Zr", "codopant": "Pb", "share": 25}, "added_cations_1e14_per_cm2": {"Pb": 1.81, "Zr": 5.44}, "method": "Learned potentials made this structure. NEP89 quenched the two films, and PET-MAD relaxed them, and then, with every mass set to 25 u, melted the middle of the stack at 5000 K, held it at 3200 K for 4.5 ps, cooled it to 1400 K in 9 ps and then to 100 K, and relaxed it. r²SCAN at 500 eV (PAW, Γ point, dipole correction) then relaxed it for up to 12 steps, towards 0.12 eV/Å. Atoms tagged 0 stayed where the potentials put them, and those tagged 2 moved as one body. The undoped stacks' and crystalline oxides' values were calculated beforehand in the DFT code, with the same PAW files. A threshold shift is the vacuum step of a blank, which is the same stack with a layer of HfO₂, less this stack's.", "check_against_measurements": "This method missed its check: for six elements, differences between mean shifts were 0.32 V off, where 0.25 was allowed and predicting no change gives 0.44. That supports a large change's direction, and not its size. The other quantities are unchecked. No measured shift was compared for Pb. No measured shift was compared for Zr.", "limits": "There is no silicon channel, gate metal or fixed charge, and the layer was put at the interface by hand. The potentials have no explicit long-range electrostatics. PET-MAD's energies favour large dipoles more than r²SCAN's do, so it probably exaggerates differences between layers. The slab's free faces can set its gap. The melt's height is fixed by an assumed volume for each oxide, which the added thickness mostly repeats.", "note": "This is one small glass. Its step scatters from glass to glass by 0.6 to 1.2 V, depending on the layer, so only the mean of many is a prediction. A state's shares are as the DFT code divides it among the atoms, and another division would give other shares.", "zero_of_the_shifts": "The blank only adds HfO₂ to HfO₂, which should shift nothing, yet its vacuum step lies 0.26 ± 0.05 V from that of the stack with no layer, for an unknown cause. So the zero of these shifts is unsure by about that much, and those from the blank were mostly more negative than the measured ones. This layer's mean shift is negative from the blank and positive from the stack with no layer, so the calculation doesn't show which way it moves a threshold.", "threshold_shift_of_all_cells_V": {"mean": -0.246, "standard_error": 0.059, "cells": 128, "mean_from_the_stack_with_no_layer": 0.019}, "r2SCAN": {"vacuum_step_hafnia_less_silica_eV": -1.107, "slab_gap_eV": 4.185, "highest_filled_state_shares": {"Si": 0.0, "O": 0.81, "Hf": 0.04, "Zr": 0.01, "Pb": 0.14}, "lowest_empty_state_shares": {"Si": 0.0, "O": 0.39, "Hf": 0.08, "Zr": 0.2, "Pb": 0.32}, "threshold_shift_V": -0.266, "largest_force_left_eV_per_angstrom": 0.059, "dopants": {"Pb": {"effective_coordination_number": 4.37, "oxygen_bond_angstrom": 2.438, "share_of_its_oxygens_on_Si": 0.1, "share_of_its_oxygens_on_Hf": 0.8}, "Zr": {"effective_coordination_number": 4.24, "oxygen_bond_angstrom": 2.005, "share_of_its_oxygens_on_Si": 0.26, "share_of_its_oxygens_on_Hf": 0.42}}, "Si_O_Si_bridges": 45, "oxygens_on_one_Si": 6, "O_O_bonds": 0}, "structure_from_the_learned_potentials": {"cell_angstrom": [10.5, 10.5, 29.0], "elements": "Si Si Si O Si O Si O O O O Si Si Si Si O O Si O Si Si O O Si O Si O O Si O O Si O Si O Si Si O Si Si Si O O O O O O O O Si O O O O Si O O O O O O O O O O O O O O O O O O Hf Hf O O O O O O O O O Hf O O O O O O O O Hf O O O Hf O Hf O O Hf O Hf Hf Hf O O O Hf O O Hf Hf O O Hf O O Hf Hf O O O Hf Hf O O Hf Hf O Hf O O O O Hf Hf O O Hf O O O O Zr O O Zr O O Pb O Zr Zr Zr Pb Zr O O O O O O O", "tags": "1011110001110111010111011010011010000100011100000101010010010000010101112111121121112221222121112212112211222222221122221121211112112121121212211111111111111111111111", "positions_angstrom": [[3.09, 6.59, 11.289], [4.583, 10.281, 6.036], [5.832, 5.79, 10.923], [0.533, 0.911, 10.748], [8.578, 9.331, 13.365], [8.4, 3.985, 9.98], [7.96, 3.932, 8.421], [3.571, 0.845, 5.278], [2.392, 4.998, 7.54], [2.263, 3.804, 17.555], [5.913, 6.759, 9.629], [8.572, 6.567, 11.834], [2.43, 1.911, 5.794], [2.04, 1.093, 11.214], [4.632, 3.133, 10.307], [2.958, 0.906, 9.862], [4.439, 0.126, 7.638], [1.926, 3.971, 11.174], [9.932, 1.533, 7.294], [9.521, 3.928, 11.135], [9.808, 10.406, 10.637], [2.924, 8.118, 11.788], [4.771, 2.489, 8.816], [2.99, 9.194, 13.026], [5.773, 4.242, 10.5], [3.667, 1.329, 8.44], [3.099, 6.546, 9.664], [2.744, 3.464, 5.366], [8.448, 7.494, 6.592], [9.1, 10.132, 12.059], [2.332, 0.048, 12.405], [3.612, 7.319, 6.323], [2.063, 5.442, 11.891], [7.721, 10.218, 5.854], [0.664, 5.128, 5.674], [2.115, 6.365, 8.371], [6.062, 6.389, 8.061], [9.226, 2.768, 12.2], [2.249, 4.91, 5.915], [8.604, 1.15, 8.148], [9.87, 1.815, 5.69], [3.191, 3.884, 10.179], [10.407, 9.046, 9.964], [8.837, 7.068, 10.324], [9.361, 3.34, 5.353], [0.924, 1.578, 5.225], [7.606, 2.42, 7.963], [9.434, 7.773, 7.87], [8.337, 8.736, 5.552], [9.996, 7.61, 9.337], [4.711, 6.505, 7.201], [4.718, 2.122, 11.575], [7.852, 10.403, 7.467], [7.104, 9.849, 13.871], [9.651, 4.77, 6.096], [9.295, 4.494, 7.669], [0.686, 6.538, 9.133], [6.132, 10.405, 5.509], [3.072, 6.178, 5.266], [9.548, 5.301, 12.066], [4.128, 8.732, 5.736], [7.008, 7.414, 7.286], [8.808, 6.131, 5.762], [6.715, 4.896, 8.051], [2.352, 7.602, 7.332], [2.377, 8.393, 14.263], [8.712, 0.802, 5.111], [8.719, 7.734, 12.936], [2.51, 1.845, 7.422], [8.789, 0.711, 9.675], [7.07, 5.989, 11.921], [0.49, 3.876, 10.446], [8.661, 1.643, 23.816], [3.158, 6.926, 19.803], [8.513, 0.057, 19.7], [4.218, 8.455, 16.34], [4.331, 10.431, 18.189], [8.63, 3.394, 21.862], [10.0, 3.605, 18.113], [6.436, 1.076, 16.565], [0.976, 8.629, 23.889], [4.484, 8.612, 20.118], [7.484, 4.865, 19.551], [1.93, 7.052, 18.146], [4.785, 5.132, 22.346], [8.664, 8.636, 23.825], [8.628, 10.383, 21.87], [0.728, 8.387, 16.435], [5.905, 3.385, 22.049], [3.415, 1.636, 23.828], [8.633, 6.894, 21.86], [4.915, 3.34, 18.356], [0.66, 6.888, 22.06], [3.312, 3.384, 19.667], [2.082, 5.076, 19.809], [9.923, 5.177, 20.227], [3.416, 8.627, 23.816], [7.374, 6.885, 23.442], [4.546, 1.582, 20.241], [10.041, 5.14, 22.347], [0.687, 3.565, 14.539], [6.713, 10.049, 19.075], [7.369, 3.389, 23.442], [3.381, 6.865, 21.868], [8.535, 6.714, 19.747], [3.022, 10.419, 19.74], [10.041, 8.635, 22.359], [3.375, 10.388, 21.871], [3.376, 3.376, 21.862], [3.414, 5.123, 23.822], [10.041, 1.637, 22.354], [0.974, 1.638, 23.884], [0.971, 5.137, 23.88], [7.372, 10.387, 23.45], [5.461, 8.63, 18.13], [9.777, 6.776, 18.171], [0.653, 3.387, 22.063], [2.125, 10.383, 23.459], [6.225, 8.633, 23.874], [0.654, 10.384, 22.076], [8.872, 3.36, 19.724], [5.8, 5.278, 18.518], [6.22, 5.136, 23.871], [2.105, 1.817, 19.505], [8.661, 5.144, 23.813], [0.771, 5.186, 18.245], [5.734, 1.419, 18.394], [8.244, 4.811, 14.605], [6.27, 5.011, 16.632], [2.124, 6.879, 23.453], [0.55, 8.612, 18.455], [1.892, 8.594, 20.099], [4.784, 1.637, 22.352], [9.501, 8.667, 20.063], [6.222, 1.642, 23.875], [9.817, 1.58, 20.246], [6.006, 3.108, 13.95], [4.792, 8.631, 22.349], [2.471, 7.378, 16.004], [5.9, 10.386, 22.065], [9.317, 10.256, 17.842], [2.125, 3.383, 23.451], [5.906, 6.881, 22.051], [4.589, 5.171, 20.248], [5.973, 6.916, 14.263], [3.438, 5.701, 15.219], [2.336, 4.108, 15.514], [4.45, 6.771, 18.22], [4.548, 6.132, 11.817], [4.708, 1.746, 13.543], [8.92, 1.712, 15.334], [9.37, 9.46, 14.759], [0.883, 1.652, 17.469], [7.516, 1.945, 19.222], [5.62, 8.675, 14.854], [6.296, 4.985, 14.725], [9.332, 3.208, 14.155], [9.521, 7.078, 15.729], [8.141, 0.073, 16.119], [0.988, 5.7, 16.2], [6.829, 8.86, 16.49], [3.403, 2.513, 14.709], [2.084, 2.554, 11.979], [4.416, 9.895, 13.556], [6.862, 7.216, 18.831], [1.655, 10.204, 18.235]]}, "structure_after_r2SCAN": {"cell_angstrom": [10.5, 10.5, 29.0], "elements": "Si Si Si O Si O Si O O O O Si Si Si Si O O Si O Si Si O O Si O Si O O Si O O Si O Si O Si Si O Si Si Si O O O O O O O O Si O O O O Si O O O O O O O O O O O O O O O O O O Hf Hf O O O O O O O O O Hf O O O O O O O O Hf O O O Hf O Hf O O Hf O Hf Hf Hf O O O Hf O O Hf Hf O O Hf O O Hf Hf O O O Hf Hf O O Hf Hf O Hf O O O O Hf Hf O O Hf O O O O Zr O O Zr O O Pb O Zr Zr Zr Pb Zr O O O O O O O", "tags": "1011110001110111010111011010011010000100011100000101010010010000010101112111121121112221222121112212112211222222221122221121211112112121121212211111111111111111111111", "positions_angstrom": [[3.129, 6.586, 11.259], [4.583, 10.281, 6.036], [5.863, 5.776, 10.916], [0.612, 0.887, 10.77], [8.713, 9.279, 13.32], [8.426, 3.957, 9.972], [7.96, 3.932, 8.421], [3.571, 0.845, 5.278], [2.392, 4.998, 7.54], [2.545, 3.674, 17.413], [5.926, 6.757, 9.63], [8.623, 6.531, 11.79], [2.43, 1.911, 5.794], [2.115, 1.091, 11.24], [4.666, 3.121, 10.309], [2.999, 0.89, 9.868], [4.439, 0.126, 7.638], [1.962, 3.969, 11.158], [9.932, 1.533, 7.294], [9.583, 3.899, 11.093], [9.884, 10.404, 10.604], [2.991, 8.137, 11.692], [4.771, 2.489, 8.816], [3.148, 9.172, 12.957], [5.808, 4.229, 10.498], [3.667, 1.329, 8.44], [3.124, 6.525, 9.639], [2.744, 3.464, 5.366], [8.448, 7.494, 6.592], [9.19, 10.097, 12.02], [2.447, 0.042, 12.423], [3.612, 7.319, 6.323], [2.093, 5.449, 11.87], [7.721, 10.218, 5.854], [0.664, 5.128, 5.674], [2.115, 6.365, 8.371], [6.062, 6.389, 8.061], [9.337, 2.735, 12.165], [2.249, 4.91, 5.915], [8.604, 1.15, 8.148], [9.87, 1.815, 5.69], [3.239, 3.892, 10.186], [10.462, 9.048, 9.915], [8.846, 7.079, 10.294], [9.361, 3.34, 5.353], [0.924, 1.578, 5.225], [7.606, 2.42, 7.963], [9.434, 7.773, 7.87], [8.337, 8.736, 5.552], [10.016, 7.614, 9.324], [4.711, 6.505, 7.201], [4.766, 2.094, 11.562], [7.852, 10.403, 7.467], [7.267, 9.844, 13.837], [9.651, 4.77, 6.096], [9.295, 4.494, 7.669], [0.693, 6.53, 9.135], [6.132, 10.405, 5.509], [3.072, 6.178, 5.266], [9.62, 5.286, 11.994], [4.128, 8.732, 5.736], [7.008, 7.414, 7.286], [8.808, 6.131, 5.762], [6.715, 4.896, 8.051], [2.352, 7.602, 7.332], [2.615, 8.306, 14.189], [8.712, 0.802, 5.111], [8.801, 7.69, 12.892], [2.51, 1.845, 7.422], [8.85, 0.718, 9.667], [7.127, 5.945, 11.89], [0.547, 3.865, 10.388], [8.952, 1.504, 23.692], [3.447, 6.794, 19.684], [8.803, -0.075, 19.594], [4.448, 8.34, 16.267], [4.625, 10.296, 18.081], [8.922, 3.254, 21.737], [10.298, 3.465, 17.98], [6.65, 0.958, 16.425], [1.267, 8.49, 23.765], [4.786, 8.472, 20.008], [7.791, 4.725, 19.415], [2.216, 6.925, 18.024], [5.076, 4.992, 22.221], [8.955, 8.496, 23.701], [8.919, 10.243, 21.745], [0.978, 8.261, 16.319], [6.196, 3.245, 21.925], [3.706, 1.496, 23.704], [8.925, 6.754, 21.736], [5.206, 3.21, 18.252], [0.952, 6.748, 21.936], [3.599, 3.248, 19.545], [2.376, 4.942, 19.68], [10.225, 5.037, 20.096], [3.707, 8.487, 23.692], [7.666, 6.745, 23.318], [4.836, 1.447, 20.117], [10.332, 5.0, 22.223], [0.889, 3.483, 14.44], [7.006, 9.931, 18.959], [7.66, 3.249, 23.318], [3.673, 6.725, 21.744], [8.829, 6.571, 19.624], [3.309, 10.296, 19.616], [10.332, 8.495, 22.234], [3.666, 10.249, 21.747], [3.667, 3.236, 21.738], [3.705, 4.983, 23.698], [10.332, 1.497, 22.23], [1.265, 1.498, 23.76], [1.262, 4.998, 23.756], [7.663, 10.247, 23.326], [5.75, 8.494, 18.039], [10.057, 6.637, 18.043], [0.944, 3.247, 21.939], [2.417, 10.243, 23.335], [6.516, 8.493, 23.749], [0.945, 10.245, 21.952], [9.172, 3.22, 19.594], [6.09, 5.152, 18.418], [6.511, 4.996, 23.747], [2.393, 1.685, 19.378], [8.952, 5.004, 23.688], [1.06, 5.054, 18.124], [6.019, 1.296, 18.283], [8.462, 4.738, 14.549], [6.509, 4.886, 16.524], [2.415, 6.739, 23.328], [0.831, 8.496, 18.337], [2.184, 8.466, 19.977], [5.075, 1.497, 22.227], [9.798, 8.528, 19.947], [6.513, 1.502, 23.75], [10.107, 1.444, 20.124], [6.277, 3.041, 13.835], [5.083, 8.491, 22.225], [2.728, 7.245, 15.902], [6.191, 10.246, 21.941], [9.62, 10.112, 17.745], [2.416, 3.243, 23.326], [6.198, 6.742, 21.927], [4.88, 5.032, 20.129], [6.199, 6.863, 14.201], [3.703, 5.579, 15.094], [2.579, 3.992, 15.384], [4.737, 6.636, 18.107], [4.582, 6.127, 11.81], [5.003, 1.64, 13.494], [9.211, 1.611, 15.342], [9.555, 9.381, 14.685], [1.148, 1.505, 17.3], [7.832, 1.806, 19.05], [5.808, 8.609, 14.784], [6.506, 4.918, 14.624], [9.525, 3.112, 14.128], [9.775, 6.948, 15.612], [8.382, -0.03, 16.07], [1.258, 5.586, 16.08], [7.073, 8.743, 16.391], [3.659, 2.393, 14.614], [2.118, 2.563, 11.971], [4.606, 9.817, 13.441], [7.154, 7.077, 18.722], [1.951, 10.075, 18.098]]}, "run_times": ["melt and quench of 2 cells with the learned potential PET-MAD, 64 runs (166 atoms): 2,293 to 5,320 s each on 4 vCPUs (AMD EPYC, Intel Xeon).", "r²SCAN relaxation, 128 runs (166 atoms): 128 to 1,080 s each on 16 vCPUs (AMD EPYC, Intel Xeon).", "HSE06 single point, 4 runs (166 atoms): 468 to 737 s each on 16 vCPUs (AMD EPYC, Intel Xeon)."]}